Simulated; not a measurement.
{"formula": "Ag2CoCl4", "space_group": "I-42m", "property": "effective masses", "method": {"name": "r²SCAN+U+rVV10 without spin–orbit coupling or phonons, as the bare bands' conductivity masses, averaged over each edge's carriers at 300 K", "program": "The DFT code and BoltzTraP2 26.3.1"}, "notes": ["A carrier's mass is the harmonic mean over directions.", "The distance to the next band is the least at one k-point, among the states within 0.1 eV of the edge.", "A density-of-states mass is that of one band with both spins which would hold as many carriers.", "The moments are held in their order, which a real crystal may have lost at 300 K. Another order, even of nearly the same energy, can halve or double a heavy mass.", "Values are capped at 50 mₑ. A heavier mass is only rough, and the interpolation's noise can make it far too light.", "These masses can depend strongly on the U, and with the same U two codes differed by a quarter in one of our tests. Real carriers in such a crystal may hop as small polarons, which are left out.", "Coordinates of k are in the reciprocal axes of the conventional cell.", "The remaining notes are on the crystal's structure and ground state.", "In our tests on five chlorides and bromides, the gap in r²SCAN with a U was up to 1.5 eV too narrow.", "r²SCAN+U+rVV10 can choose the wrong magnetic order, or give one to a crystal that really has none."], "caution": "Some of these results are doubtful; see the notes after them.", "values": {"electron_mass_mₑ": 21, "electron_masses_by_direction_mₑ": {"in the ab plane": 15, "along c": "over 50"}, "electron_density_of_states_mass_mₑ": 16, "effective_density_of_conduction_states_at_300_K_per_cm3": 1.6e+21, "conduction_bottom_at": "zone-boundary point k = (0.5, 0, 0.5)", "distance_to_the_next_conduction_band_of_its_spin_eV": 0.0, "distance_to_the_conduction_bottom_of_the_other_spin_eV": 0.04, "hole_mass_mₑ": 2.0, "hole_masses_by_direction_mₑ": {"in the ab plane": 1.6, "along c": 4.1}, "hole_density_of_states_mass_mₑ": 3.3, "effective_density_of_valence_states_at_300_K_per_cm3": 1.5e+20, "valence_top_at": "zone-boundary point k = (0, 0, 1)", "distance_to_the_next_valence_band_of_its_spin_eV": 0.04, "distance_to_the_valence_top_of_the_other_spin_eV": 0.04}, "structure": {"cell": {"a": 6.568, "c": 7.856}, "sites": [["Ag", "4d", 0, 0.5, 0.25], ["Co", "2a", 0, 0, 0], ["Cl", "8i", 0.23, 0.23, 0.1061]], "relaxed_in": "r²SCAN+U+rVV10 (U = 2.3 eV on Co)", "starting_structure": "a calculated one, made by putting other elements into a structure from the Materials Project or the Crystallography Open Database and relaxing it with the learned potential PET-OMat"}, "ground_state": {"method": "r²SCAN+U+rVV10", "program": "dft", "energy_above_hull_meV_per_atom": 75, "magnetic_order": "ferromagnetic", "kind_of_order_is_decided_in_this_method": false}, "notes_on_the_results": {"notes": ["Electrons, whose edge lies at the zone-boundary point k = (0.5, 0, 0.5): 14.6 mₑ in the ab plane and 110 along c, with a harmonic mean of 20.6. Their density-of-states mass, that of one band with both spins which would hold as many carriers as all their valleys do, is 16.0 mₑ. At the edge's own wavevector, the next band of its spin lies 0.12 eV higher. Among the states within 0.1 eV of the edge, that vertical distance falls to zero. The other spin's edge lies about 0.04 eV higher.", "HSE06 puts the conduction bottom at Γ, so the electrons' masses may differ from these.", "The remaining notes are on the crystal's structure and ground state.", "The crystal's relaxation moved far from the starting structure.", "The magnetic order is undecided, since the lowest states are too close to rank with confidence.", "The gap depends on the order: in r²SCAN+U+rVV10 and on the same k-points, another state, with opposed spins and no net moment, has a gap that is 0.06 eV wider."], "on_the_method": {"known_error": "We have no test on magnets or on bands as narrow as its electrons', whose masses depend strongly on the functional and the U, and whose real carriers often hop as small polarons."}}, "run_times": {"this_property": ["r²SCAN+U+rVV10 single point with band energies, 6 runs (7 atoms, 6×6×6 k-mesh, spin-polarised): from 17 s to 39 s (both of those: bands at 320 k-points) on 16 vCPUs, summing to 2.4 min.", "BoltzTraP2, band interpolation and Boltzmann transport (7 atoms, 12 bands, 561 irreducible k-points): 21 s on 4 vCPUs (AMD EPYC).", "Together these used 40 vCPU-minutes."]}}